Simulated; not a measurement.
{"material": "amorphous Ho₀.₈Zr₀.₂O₁.₃₇N₀.₁₅ on GaN", "family": "amorphous insulators on GaN and silicon carbide", "design": {"channel": "GaN", "host": "Ho", "guest": "Zr", "share": 0.2, "nitrogen": 0.1}, "what": "one periodic stack of amorphous Ho₀.₈Zr₀.₂O₁.₃₇N₀.₁₅ and GaN(0001), with two interfaces", "formula": "Ga120Ho33Zr8H18N127O64", "method": "Quenched from the melt with the learned potential PET-MAD, and partly relaxed in r²SCAN (our DFT code) with the channel's inner planes held. The barriers use this stack's line-up, HSE06 edges for the channel, and dielectric-dependent PBE0 edges for the vibrating glass. The channel is two mirrored halves, whose backs are capped with hydrogen and face each other across a gap.", "check_against_measurements": {"summary": "Barriers for holes were compared with 18 photoemission values from three groups, mostly of simple oxides on GaN. A change of insulator within one group's values was 0.63 eV off, against 1.03 eV for predicting no change, but among the metal oxides alone it was hardly better than predicting no change. Barriers for electrons failed the same check (1.6 eV off, no better than no change), and oxynitrides, the interface's own dipole and the other properties are unchecked.", "properties": {"barrier for holes": {"bar": "missed, with an error in a change of 0.63 eV, where 0.5 was allowed and predicting no change gives 1.03", "least_change_taken_as_resolved": "0.65 eV"}}, "failed": {"barrier for electrons": "an error in a change of 1.63 eV, against a bar of 0.50 and 1.60 for predicting no change"}}, "caveats": ["The learned potential treated Ho as Y. DFT has Ho with its 4f shell in the core, so the edges leave out any 4f levels.", "The hybrid's gaps of these glasses can miss those of real films by about 2 eV either way. Silica's is 9.9 eV against a measured 8.9 (Afanas'ev and Stesmans, 2000), and MgO's barriers on GaN are 2.3 eV for holes and 0.1 for electrons, against a measured 1.2 and 2.8 (Supardan and colleagues, 2019)."], "caution": "Some of these results are doubtful; see the notes after them.", "quench_ps": 13.8, "barriers_ev": {"electrons": 1.516, "holes": 0.111}, "r2scan_gap_at_one_k_point_ev": 1.816, "largest_force_left_ev_angstrom": 0.537, "structure_from_learned_potential": {"lattice_angstrom": [[9.567, 5.524, 0.0], [-9.567, 5.524, 0.0], [0.0, 0.0, 46.341]], "sites_fractional": [["Ga", 0.0253, 0.5086, 0.6084], ["Ga", 0.1689, 0.8386, 0.6025], ["Ga", 0.0035, 0.9984, 0.6061], ["Ga", 0.1575, 0.3175, 0.6041], ["Ga", 0.3326, 0.6643, 0.5992], ["Ga", 0.3412, 0.171, 0.6047], ["Ga", 0.5015, 0.5016, 0.6077], ["Ga", 0.6742, 0.8411, 0.6117], ["Ga", 0.4945, 0.9962, 0.6088], ["Ga", 0.6759, 0.3424, 0.6069], ["Ga", 0.8359, 0.6643, 0.5985], ["Ga", 0.8281, 0.1731, 0.6081], ["N", 0.1731, 0.6742, 0.5892], ["N", 0.3384, 0.0032, 0.5908], ["N", 0.17, 0.1594, 0.5901], ["N", 0.3305, 0.4944, 0.5925], ["N", 0.5051, 0.8326, 0.5936], ["N", 0.5075, 0.3414, 0.5921], ["N", 0.6691, 0.671, 0.594], ["N", 0.8354, 0.0044, 0.594], ["N", 0.6593, 0.1662, 0.593], ["N", 0.849, 0.5033, 0.592], ["N", 0.999, 0.8331, 0.5901], ["N", 0.9989, 0.3331, 0.5915], ["Ga", 0.1655, 0.6666, 0.5479], ["Ga", 0.3354, 0.0013, 0.5493], ["Ga", 0.1671, 0.1651, 0.5489], ["Ga", 0.3328, 0.4975, 0.5491], ["Ga", 0.5029, 0.8358, 0.5499], ["Ga", 0.5013, 0.3343, 0.5499], ["Ga", 0.665, 0.6679, 0.5499], ["Ga", 0.8336, 0.0011, 0.5511], ["Ga", 0.6656, 0.1664, 0.5505], ["Ga", 0.8354, 0.4982, 0.5493], ["Ga", 0.001, 0.8351, 0.5481], ["Ga", 0.9989, 0.3329, 0.5498], ["N", 0.0, 0.5, 0.5356], ["N", 0.1667, 0.8333, 0.5356], ["N", 0.0, 0.0, 0.5356], ["N", 0.1667, 0.3333, 0.5356], ["N", 0.3333, 0.6667, 0.5356], ["N", 0.3333, 0.1667, 0.5356], ["N", 0.5, 0.5, 0.5356], ["N", 0.6667, 0.8333, 0.5356], ["N", 0.5, 0.0, 0.5356], ["N", 0.6667, 0.3333, 0.5356], ["N", 0.8333, 0.6667, 0.5356], ["N", 0.8333, 0.1667, 0.5356], ["Ga", 0.0, 0.5, 0.4934], ["Ga", 0.1667, 0.8333, 0.4934], ["Ga", 0.0, 0.0, 0.4934], ["Ga", 0.1667, 0.3333, 0.4934], ["Ga", 0.3333, 0.6667, 0.4934], ["Ga", 0.3333, 0.1667, 0.4934], ["Ga", 0.5, 0.5, 0.4934], ["Ga", 0.6667, 0.8333, 0.4934], ["Ga", 0.5, 0.0, 0.4934], ["Ga", 0.6667, 0.3333, 0.4934], ["Ga", 0.8333, 0.6667, 0.4934], ["Ga", 0.8333, 0.1667, 0.4934], ["N", 0.1667, 0.6667, 0.4796], ["N", 0.3333, 1.0, 0.4796], ["N", 0.1667, 0.1667, 0.4796], ["N", 0.3333, 0.5, 0.4796], ["N", 0.5, 0.8333, 0.4796], ["N", 0.5, 0.3333, 0.4796], ["N", 0.6667, 0.6667, 0.4796], ["N", 0.8333, 1.0, 0.4796], ["N", 0.6667, 0.1667, 0.4796], ["N", 0.8333, 0.5, 0.4796], ["N", 0.0, 0.8333, 0.4796], ["N", 1.0, 0.3333, 0.4796], ["Ga", 0.1667, 0.6667, 0.4373], ["Ga", 0.3333, 1.0, 0.4373], ["Ga", 0.1667, 0.1667, 0.4373], ["Ga", 0.3333, 0.5, 0.4373], ["Ga", 0.5, 0.8333, 0.4373], ["Ga", 0.5, 0.3333, 0.4373], ["Ga", 0.6667, 0.6667, 0.4373], ["Ga", 0.8333, 1.0, 0.4373], ["Ga", 0.6667, 0.1667, 0.4373], ["Ga", 0.8333, 0.5, 0.4373], ["Ga", 0.0, 0.8333, 0.4373], ["Ga", 1.0, 0.3333, 0.4373], ["N", 0.0, 0.5, 0.4235], ["N", 0.1667, 0.8333, 0.4235], ["N", 0.0, 0.0, 0.4235], ["N", 0.1667, 0.3333, 0.4235], ["N", 0.3333, 0.6667, 0.4235], ["N", 0.3333, 0.1667, 0.4235], ["N", 0.5, 0.5, 0.4235], ["N", 0.6667, 0.8333, 0.4235], ["N", 0.5, 0.0, 0.4235], ["N", 0.6667, 0.3333, 0.4235], ["N", 0.8333, 0.6667, 0.4235], ["N", 0.8333, 0.1667, 0.4235], ["Ga", 0.0, 0.5, 0.3813], ["Ga", 0.1667, 0.8333, 0.3813], ["Ga", 0.0, 0.0, 0.3813], ["Ga", 0.1667, 0.3333, 0.3813], ["Ga", 0.3333, 0.6667, 0.3813], ["Ga", 0.3333, 0.1667, 0.3813], ["Ga", 0.5, 0.5, 0.3813], ["Ga", 0.6667, 0.8333, 0.3813], ["Ga", 0.5, 0.0, 0.3813], ["Ga", 0.6667, 0.3333, 0.3813], ["Ga", 0.8333, 0.6667, 0.3813], ["Ga", 0.8333, 0.1667, 0.3813], ["N", 0.1667, 0.6667, 0.3675], ["N", 0.3333, 1.0, 0.3675], ["N", 0.1667, 0.1667, 0.3675], ["N", 0.3333, 0.5, 0.3675], ["N", 0.5, 0.8333, 0.3675], ["N", 0.5, 0.3333, 0.3675], ["N", 0.6667, 0.6667, 0.3675], ["N", 0.8333, 1.0, 0.3675], ["N", 0.6667, 0.1667, 0.3675], ["N", 0.8333, 0.5, 0.3675], ["N", 0.0, 0.8333, 0.3675], ["N", 1.0, 0.3333, 0.3675], ["H", 0.3333, 1.0, 0.3455], ["H", 0.1667, 0.1667, 0.3455], ["H", 0.3333, 0.5, 0.3455], ["H", 0.5, 0.8333, 0.3455], ["H", 0.6667, 0.6667, 0.3455], ["H", 0.6667, 0.1667, 0.3455], ["H", 0.8333, 0.5, 0.3455], ["H", 0.0, 0.8333, 0.3455], ["H", 1.0, 0.3333, 0.3455], ["Ga", 0.9916, 0.4923, 0.9973], ["Ga", 0.1623, 0.8321, 0.0085], ["Ga", 0.9975, 0.9955, 0.9989], ["Ga", 0.1527, 0.3219, 0.0003], ["Ga", 0.3296, 0.6754, 0.9998], ["Ga", 0.331, 0.1695, 0.0002], ["Ga", 0.5023, 0.5026, 0.997], ["Ga", 0.6683, 0.8328, 0.0017], ["Ga", 0.4968, 0.0003, 0.9984], ["Ga", 0.6612, 0.3307, 0.001], ["Ga", 0.8293, 0.6648, 0.001], ["Ga", 0.8233, 0.1588, 0.0017], ["N", 0.1571, 0.661, 0.0138], ["N", 0.3307, 0.9997, 0.014], ["N", 0.1616, 0.162, 0.014], ["N", 0.3265, 0.4993, 0.0103], ["N", 0.4994, 0.8352, 0.0133], ["N", 0.496, 0.3362, 0.0139], ["N", 0.6633, 0.664, 0.0145], ["N", 0.8355, 0.9982, 0.015], ["N", 0.6581, 0.1635, 0.0147], ["N", 0.8315, 0.4983, 0.0135], ["N", 0.9953, 0.8307, 0.0151], ["N", 0.9921, 0.3304, 0.0138], ["Ga", 0.1651, 0.6634, 0.0568], ["Ga", 0.3357, 0.0022, 0.0568], ["Ga", 0.1658, 0.1658, 0.056], ["Ga", 0.3332, 0.4996, 0.0546], ["Ga", 0.5004, 0.8342, 0.0558], ["Ga", 0.4999, 0.3347, 0.0558], ["Ga", 0.6655, 0.6656, 0.0562], ["Ga", 0.8343, 0.0001, 0.0565], ["Ga", 0.6655, 0.1663, 0.0563], ["Ga", 0.8337, 0.4996, 0.0557], ["Ga", 0.9974, 0.8334, 0.0574], ["Ga", 0.999, 0.3333, 0.056], ["N", 0.0, 0.5, 0.0699], ["N", 0.1667, 0.8333, 0.0699], ["N", 0.0, 0.0, 0.0699], ["N", 0.1667, 0.3333, 0.0699], ["N", 0.3333, 0.6667, 0.0699], ["N", 0.3333, 0.1667, 0.0699], ["N", 0.5, 0.5, 0.0699], ["N", 0.6667, 0.8333, 0.0699], ["N", 0.5, 0.0, 0.0699], ["N", 0.6667, 0.3333, 0.0699], ["N", 0.8333, 0.6667, 0.0699], ["N", 0.8333, 0.1667, 0.0699], ["Ga", 0.0, 0.5, 0.1121], ["Ga", 0.1667, 0.8333, 0.1121], ["Ga", 0.0, 0.0, 0.1121], ["Ga", 0.1667, 0.3333, 0.1121], ["Ga", 0.3333, 0.6667, 0.1121], ["Ga", 0.3333, 0.1667, 0.1121], ["Ga", 0.5, 0.5, 0.1121], ["Ga", 0.6667, 0.8333, 0.1121], ["Ga", 0.5, 0.0, 0.1121], ["Ga", 0.6667, 0.3333, 0.1121], ["Ga", 0.8333, 0.6667, 0.1121], ["Ga", 0.8333, 0.1667, 0.1121], ["N", 0.1667, 0.6667, 0.1259], ["N", 0.3333, 1.0, 0.1259], ["N", 0.1667, 0.1667, 0.1259], ["N", 0.3333, 0.5, 0.1259], ["N", 0.5, 0.8333, 0.1259], ["N", 0.5, 0.3333, 0.1259], ["N", 0.6667, 0.6667, 0.1259], ["N", 0.8333, 1.0, 0.1259], ["N", 0.6667, 0.1667, 0.1259], ["N", 0.8333, 0.5, 0.1259], ["N", 0.0, 0.8333, 0.1259], ["N", 1.0, 0.3333, 0.1259], ["Ga", 0.1667, 0.6667, 0.1681], ["Ga", 0.3333, 1.0, 0.1681], ["Ga", 0.1667, 0.1667, 0.1681], ["Ga", 0.3333, 0.5, 0.1681], ["Ga", 0.5, 0.8333, 0.1681], ["Ga", 0.5, 0.3333, 0.1681], ["Ga", 0.6667, 0.6667, 0.1681], ["Ga", 0.8333, 1.0, 0.1681], ["Ga", 0.6667, 0.1667, 0.1681], ["Ga", 0.8333, 0.5, 0.1681], ["Ga", 0.0, 0.8333, 0.1681], ["Ga", 1.0, 0.3333, 0.1681], ["N", 0.0, 0.5, 0.1819], ["N", 0.1667, 0.8333, 0.1819], ["N", 0.0, 0.0, 0.1819], ["N", 0.1667, 0.3333, 0.1819], ["N", 0.3333, 0.6667, 0.1819], ["N", 0.3333, 0.1667, 0.1819], ["N", 0.5, 0.5, 0.1819], ["N", 0.6667, 0.8333, 0.1819], ["N", 0.5, 0.0, 0.1819], ["N", 0.6667, 0.3333, 0.1819], ["N", 0.8333, 0.6667, 0.1819], ["N", 0.8333, 0.1667, 0.1819], ["Ga", 0.0, 0.5, 0.2242], ["Ga", 0.1667, 0.8333, 0.2242], ["Ga", 0.0, 0.0, 0.2242], ["Ga", 0.1667, 0.3333, 0.2242], ["Ga", 0.3333, 0.6667, 0.2242], ["Ga", 0.3333, 0.1667, 0.2242], ["Ga", 0.5, 0.5, 0.2242], ["Ga", 0.6667, 0.8333, 0.2242], ["Ga", 0.5, 0.0, 0.2242], ["Ga", 0.6667, 0.3333, 0.2242], ["Ga", 0.8333, 0.6667, 0.2242], ["Ga", 0.8333, 0.1667, 0.2242], ["N", 0.1667, 0.6667, 0.238], ["N", 0.3333, 1.0, 0.238], ["N", 0.1667, 0.1667, 0.238], ["N", 0.3333, 0.5, 0.238], ["N", 0.5, 0.8333, 0.238], ["N", 0.5, 0.3333, 0.238], ["N", 0.6667, 0.6667, 0.238], ["N", 0.8333, 1.0, 0.238], ["N", 0.6667, 0.1667, 0.238], ["N", 0.8333, 0.5, 0.238], ["N", 0.0, 0.8333, 0.238], ["N", 1.0, 0.3333, 0.238], ["H", 0.3333, 1.0, 0.26], ["H", 0.1667, 0.1667, 0.26], ["H", 0.3333, 0.5, 0.26], ["H", 0.5, 0.8333, 0.26], ["H", 0.6667, 0.6667, 0.26], ["H", 0.6667, 0.1667, 0.26], ["H", 0.8333, 0.5, 0.26], ["H", 0.0, 0.8333, 0.26], ["H", 1.0, 0.3333, 0.26], ["O", 0.2252, 0.0447, 0.8228], ["O", 0.2765, 0.0214, 0.9101], ["Ho", 0.9363, 0.2701, 0.933], ["Zr", 0.3366, 0.2899, 0.7336], ["Ho", 0.0478, 0.0086, 0.7666], ["O", 0.2425, 0.7068, 0.7643], ["O", 0.1008, 0.8442, 0.7612], ["Zr", 0.9186, 0.7157, 0.8667], ["Ho", 0.624, 0.0546, 0.6801], ["O", 0.1436, 0.1841, 0.8685], ["O", 0.5143, 0.9685, 0.7241], ["O", 0.7904, 0.1312, 0.9635], ["Ho", 0.6985, 0.2647, 0.868], ["Ho", 0.171, 0.1335, 0.9295], ["O", 0.3445, 0.1479, 0.7052], ["Zr", 0.8486, 0.2188, 0.8018], ["O", 0.8277, 0.5505, 0.7614], ["Ho", 0.8078, 0.4986, 0.9356], ["O", 0.4857, 0.506, 0.6474], ["Ho", 0.5518, 0.5195, 0.9069], ["O", 0.6317, 0.7803, 0.9091], ["O", 0.467, 0.5964, 0.7729], ["O", 0.2713, 0.599, 0.9012], ["O", 0.0047, 0.9746, 0.6459], ["O", 0.8076, 0.6685, 0.9063], ["Ho", 0.9118, 0.0801, 0.8697], ["O", 0.219, 0.4, 0.7404], ["O", 0.0456, 0.3221, 0.6881], ["O", 0.4515, 0.9077, 0.9009], ["O", 0.661, 0.2608, 0.6963], ["O", 0.2205, 0.4281, 0.8361], ["Ho", 0.4599, 0.5552, 0.818], ["N", 0.8057, 0.1833, 0.6482], ["O", 0.5048, 0.5313, 0.9575], ["O", 0.5321, 0.3602, 0.7515], ["N", 0.302, 0.7867, 0.836], ["Ho", 0.4926, 0.1762, 0.9325], ["O", 0.1261, 0.3008, 0.96], ["O", 0.3632, 0.6529, 0.6889], ["Ho", 0.7298, 0.3359, 0.7423], ["O", 0.8161, 0.076, 0.7065], ["O", 0.4567, 0.9463, 0.648], ["O", 0.165, 0.847, 0.6413], ["O", 0.4776, 0.9953, 0.9584], ["O", 0.6907, 0.6213, 0.8082], ["O", 0.284, 0.1314, 0.763], ["Ho", 0.4524, 0.1974, 0.7971], ["O", 0.6976, 0.9949, 0.7907], ["Ho", 0.885, 0.3934, 0.6699], ["Ho", 0.6359, 0.9714, 0.9327], ["O", 0.1771, 0.8357, 0.7012], ["O", 0.3047, 0.6941, 0.9607], ["Ho", 0.2637, 0.8001, 0.9236], ["O", 0.9072, 0.04, 0.9163], ["O", 0.4275, 0.4329, 0.7005], ["O", 0.708, 0.4031, 0.6448], ["O", 0.6208, 0.3656, 0.9042], ["O", 0.8344, 0.6749, 0.9613], ["O", 0.3313, 0.1703, 0.9612], ["O", 0.5894, 0.7463, 0.726], ["Ho", 0.0947, 0.5639, 0.8488], ["O", 0.9702, 0.4209, 0.8145], ["O", 0.8218, 0.8528, 0.7649], ["Ho", 0.2559, 0.4471, 0.6672], ["O", 0.6837, 0.8517, 0.6519], ["N", 0.997, 0.1221, 0.8043], ["Ho", 0.3592, 0.6341, 0.7388], ["Ho", 0.6053, 0.6767, 0.6829], ["Ho", 0.3033, 0.5033, 0.9457], ["Ho", 0.6648, 0.6222, 0.7542], ["Ho", 0.1909, 0.0108, 0.6689], ["O", 0.0836, 0.1325, 0.727], ["O", 0.0209, 0.7001, 0.8243], ["Ho", 0.8171, 0.5075, 0.8075], ["O", 0.1403, 0.2631, 0.6419], ["N", 0.3194, 0.3572, 0.9138], ["Ho", 0.7788, 0.8575, 0.8129], ["O", 0.6533, 0.3358, 0.9618], ["O", 0.4946, 0.1171, 0.8481], ["Zr", 0.2062, 0.8017, 0.7965], ["O", 0.6972, 0.8453, 0.9626], ["O", 0.7658, 0.1259, 0.8442], ["N", 0.8941, 0.8761, 0.8556], ["N", 0.1096, 0.5404, 0.6464], ["Ho", 0.3239, 0.9701, 0.7368], ["O", 0.4551, 0.5429, 0.8686], ["O", 0.7701, 0.6455, 0.708], ["Ho", 0.2608, 0.7543, 0.6665], ["Ho", 0.5211, 0.3275, 0.6729], ["Zr", 0.1825, 0.2086, 0.8253], ["Ho", 0.9366, 0.1084, 0.6659], ["Ho", 0.2811, 0.9664, 0.8619], ["O", 0.3954, 0.9762, 0.7857], ["Ho", 0.5359, 0.9677, 0.8202], ["O", 0.0076, 0.9644, 0.9597], ["O", 0.9352, 0.4633, 0.7166], ["O", 0.1025, 0.7492, 0.8849], ["Zr", 0.017, 0.2738, 0.7286], ["Zr", 0.2328, 0.403, 0.8803], ["O", 0.8557, 0.2269, 0.7561], ["Ho", 0.4718, 0.7494, 0.8758], ["O", 0.3634, 0.1735, 0.6444], ["O", 0.5749, 0.7941, 0.8337], ["N", 0.6875, 0.2702, 0.7974], ["O", 0.3844, 0.3345, 0.8128], ["Ho", 0.6961, 0.9575, 0.7441], ["O", 0.7217, 0.1801, 0.9098], ["O", 0.0218, 0.3417, 0.8876], ["Ho", 0.9707, 0.6733, 0.7261], ["O", 0.9746, 0.4716, 0.9563], ["O", 0.8371, 0.4968, 0.8586], ["Zr", 0.8255, 0.831, 0.9349]]}, "structure_after_r2scan": {"lattice_angstrom": [[9.567, 5.524, 0.0], [-9.567, 5.524, 0.0], [0.0, 0.0, 46.341]], "sites_fractional": [["Ga", 0.0363, 0.5094, 0.6069], ["Ga", 0.1679, 0.834, 0.6035], ["Ga", 0.0022, 0.9961, 0.6066], ["Ga", 0.1646, 0.3208, 0.6048], ["Ga", 0.32, 0.6534, 0.6057], ["Ga", 0.3382, 0.1663, 0.6057], ["Ga", 0.4987, 0.4979, 0.6081], ["Ga", 0.6684, 0.8362, 0.6121], ["Ga", 0.4934, 0.9914, 0.6079], ["Ga", 0.6733, 0.3381, 0.6068], ["Ga", 0.8361, 0.6625, 0.5993], ["Ga", 0.8278, 0.1692, 0.6079], ["N", 0.1728, 0.6757, 0.5879], ["N", 0.3362, 0.0004, 0.5913], ["N", 0.1688, 0.1574, 0.5907], ["N", 0.3327, 0.4931, 0.5918], ["N", 0.4985, 0.8247, 0.5943], ["N", 0.5052, 0.3368, 0.5926], ["N", 0.6684, 0.6675, 0.5944], ["N", 0.8332, 0.9998, 0.5943], ["N", 0.6595, 0.1636, 0.5929], ["N", 0.8491, 0.5005, 0.5932], ["N", 0.9991, 0.8318, 0.5908], ["N", 0.0011, 0.3303, 0.592], ["Ga", 0.167, 0.6674, 0.5478], ["Ga", 0.3348, 0.0007, 0.5497], ["Ga", 0.1672, 0.1653, 0.5493], ["Ga", 0.3331, 0.499, 0.5498], ["Ga", 0.4997, 0.8321, 0.5511], ["Ga", 0.5004, 0.3339, 0.5503], ["Ga", 0.6647, 0.6675, 0.5503], ["Ga", 0.8329, 1.0, 0.5513], ["Ga", 0.6652, 0.1656, 0.5505], ["Ga", 0.8361, 0.4981, 0.5497], ["Ga", 0.0015, 0.8351, 0.5486], ["Ga", 0.9997, 0.3325, 0.55], ["N", 0.0, 0.5, 0.5356], ["N", 0.1667, 0.8333, 0.5356], ["N", 0.0, 0.0, 0.5356], ["N", 0.1667, 0.3333, 0.5356], ["N", 0.3333, 0.6667, 0.5356], ["N", 0.3333, 0.1667, 0.5356], ["N", 0.5, 0.5, 0.5356], ["N", 0.6667, 0.8333, 0.5356], ["N", 0.5, 0.0, 0.5356], ["N", 0.6667, 0.3333, 0.5356], ["N", 0.8333, 0.6667, 0.5356], ["N", 0.8333, 0.1667, 0.5356], ["Ga", 0.0, 0.5, 0.4934], ["Ga", 0.1667, 0.8333, 0.4934], ["Ga", 0.0, 0.0, 0.4934], ["Ga", 0.1667, 0.3333, 0.4934], ["Ga", 0.3333, 0.6667, 0.4934], ["Ga", 0.3333, 0.1667, 0.4934], ["Ga", 0.5, 0.5, 0.4934], ["Ga", 0.6667, 0.8333, 0.4934], ["Ga", 0.5, 0.0, 0.4934], ["Ga", 0.6667, 0.3333, 0.4934], ["Ga", 0.8333, 0.6667, 0.4934], ["Ga", 0.8333, 0.1667, 0.4934], ["N", 0.1667, 0.6667, 0.4796], ["N", 0.3333, 1.0, 0.4796], ["N", 0.1667, 0.1667, 0.4796], ["N", 0.3333, 0.5, 0.4796], ["N", 0.5, 0.8333, 0.4796], ["N", 0.5, 0.3333, 0.4796], ["N", 0.6667, 0.6667, 0.4796], ["N", 0.8333, 1.0, 0.4796], ["N", 0.6667, 0.1667, 0.4796], ["N", 0.8333, 0.5, 0.4796], ["N", 0.0, 0.8333, 0.4796], ["N", 1.0, 0.3333, 0.4796], ["Ga", 0.1667, 0.6667, 0.4373], ["Ga", 0.3333, 1.0, 0.4373], ["Ga", 0.1667, 0.1667, 0.4373], ["Ga", 0.3333, 0.5, 0.4373], ["Ga", 0.5, 0.8333, 0.4373], ["Ga", 0.5, 0.3333, 0.4373], ["Ga", 0.6667, 0.6667, 0.4373], ["Ga", 0.8333, 1.0, 0.4373], ["Ga", 0.6667, 0.1667, 0.4373], ["Ga", 0.8333, 0.5, 0.4373], ["Ga", 0.0, 0.8333, 0.4373], ["Ga", 1.0, 0.3333, 0.4373], ["N", 0.0, 0.5, 0.4235], ["N", 0.1667, 0.8333, 0.4235], ["N", 0.0, 0.0, 0.4235], ["N", 0.1667, 0.3333, 0.4235], ["N", 0.3333, 0.6667, 0.4235], ["N", 0.3333, 0.1667, 0.4235], ["N", 0.5, 0.5, 0.4235], ["N", 0.6667, 0.8333, 0.4235], ["N", 0.5, 0.0, 0.4235], ["N", 0.6667, 0.3333, 0.4235], ["N", 0.8333, 0.6667, 0.4235], ["N", 0.8333, 0.1667, 0.4235], ["Ga", 0.0, 0.5, 0.3813], ["Ga", 0.1667, 0.8333, 0.3813], ["Ga", 0.0, 0.0, 0.3813], ["Ga", 0.1667, 0.3333, 0.3813], ["Ga", 0.3333, 0.6667, 0.3813], ["Ga", 0.3333, 0.1667, 0.3813], ["Ga", 0.5, 0.5, 0.3813], ["Ga", 0.6667, 0.8333, 0.3813], ["Ga", 0.5, 0.0, 0.3813], ["Ga", 0.6667, 0.3333, 0.3813], ["Ga", 0.8333, 0.6667, 0.3813], ["Ga", 0.8333, 0.1667, 0.3813], ["N", 0.1667, 0.6667, 0.3675], ["N", 0.3333, 1.0, 0.3675], ["N", 0.1667, 0.1667, 0.3675], ["N", 0.3333, 0.5, 0.3675], ["N", 0.5, 0.8333, 0.3675], ["N", 0.5, 0.3333, 0.3675], ["N", 0.6667, 0.6667, 0.3675], ["N", 0.8333, 1.0, 0.3675], ["N", 0.6667, 0.1667, 0.3675], ["N", 0.8333, 0.5, 0.3675], ["N", 0.0, 0.8333, 0.3675], ["N", 1.0, 0.3333, 0.3675], ["H", 0.3333, 1.0, 0.3455], ["H", 0.1667, 0.1667, 0.3455], ["H", 0.3333, 0.5, 0.3455], ["H", 0.5, 0.8333, 0.3455], ["H", 0.6667, 0.6667, 0.3455], ["H", 0.6667, 0.1667, 0.3455], ["H", 0.8333, 0.5, 0.3455], ["H", 0.0, 0.8333, 0.3455], ["H", 1.0, 0.3333, 0.3455], ["Ga", 0.9929, 0.4925, 0.9965], ["Ga", 0.1632, 0.8324, 0.0076], ["Ga", 0.9992, 0.9959, 0.9989], ["Ga", 0.1567, 0.3246, 0.9991], ["Ga", 0.3297, 0.6721, 0.9989], ["Ga", 0.3319, 0.1702, 0.0005], ["Ga", 0.5035, 0.5033, 0.9958], ["Ga", 0.6688, 0.8335, 0.9991], ["Ga", 0.498, 0.9995, 0.9973], ["Ga", 0.6619, 0.3313, 0.0002], ["Ga", 0.8308, 0.6659, 0.0003], ["Ga", 0.826, 0.1613, 0.9994], ["N", 0.1585, 0.6613, 0.0134], ["N", 0.3327, 0.9999, 0.0136], ["N", 0.1623, 0.1634, 0.0138], ["N", 0.3295, 0.4994, 0.0105], ["N", 0.5002, 0.8344, 0.0124], ["N", 0.4979, 0.3377, 0.0137], ["N", 0.6643, 0.666, 0.0134], ["N", 0.8347, 0.9988, 0.0136], ["N", 0.6604, 0.1637, 0.0137], ["N", 0.8326, 0.4988, 0.0131], ["N", 0.9964, 0.8309, 0.0151], ["N", 0.9944, 0.3309, 0.013], ["Ga", 0.1651, 0.6633, 0.0563], ["Ga", 0.3359, 0.0021, 0.0564], ["Ga", 0.1656, 0.1662, 0.0558], ["Ga", 0.3336, 0.4994, 0.0543], ["Ga", 0.5008, 0.8341, 0.0551], ["Ga", 0.5004, 0.3353, 0.0555], ["Ga", 0.6654, 0.6661, 0.0554], ["Ga", 0.8336, 0.0001, 0.0555], ["Ga", 0.666, 0.1663, 0.0556], ["Ga", 0.8338, 0.4997, 0.0553], ["Ga", 0.9976, 0.8332, 0.0571], ["Ga", 0.999, 0.333, 0.0553], ["N", 0.0, 0.5, 0.0699], ["N", 0.1667, 0.8333, 0.0699], ["N", 0.0, 0.0, 0.0699], ["N", 0.1667, 0.3333, 0.0699], ["N", 0.3333, 0.6667, 0.0699], ["N", 0.3333, 0.1667, 0.0699], ["N", 0.5, 0.5, 0.0699], ["N", 0.6667, 0.8333, 0.0699], ["N", 0.5, 0.0, 0.0699], ["N", 0.6667, 0.3333, 0.0699], ["N", 0.8333, 0.6667, 0.0699], ["N", 0.8333, 0.1667, 0.0699], ["Ga", 0.0, 0.5, 0.1121], ["Ga", 0.1667, 0.8333, 0.1121], ["Ga", 0.0, 0.0, 0.1121], ["Ga", 0.1667, 0.3333, 0.1121], ["Ga", 0.3333, 0.6667, 0.1121], ["Ga", 0.3333, 0.1667, 0.1121], ["Ga", 0.5, 0.5, 0.1121], ["Ga", 0.6667, 0.8333, 0.1121], ["Ga", 0.5, 0.0, 0.1121], ["Ga", 0.6667, 0.3333, 0.1121], ["Ga", 0.8333, 0.6667, 0.1121], ["Ga", 0.8333, 0.1667, 0.1121], ["N", 0.1667, 0.6667, 0.1259], ["N", 0.3333, 1.0, 0.1259], ["N", 0.1667, 0.1667, 0.1259], ["N", 0.3333, 0.5, 0.1259], ["N", 0.5, 0.8333, 0.1259], ["N", 0.5, 0.3333, 0.1259], ["N", 0.6667, 0.6667, 0.1259], ["N", 0.8333, 1.0, 0.1259], ["N", 0.6667, 0.1667, 0.1259], ["N", 0.8333, 0.5, 0.1259], ["N", 0.0, 0.8333, 0.1259], ["N", 1.0, 0.3333, 0.1259], ["Ga", 0.1667, 0.6667, 0.1681], ["Ga", 0.3333, 1.0, 0.1681], ["Ga", 0.1667, 0.1667, 0.1681], ["Ga", 0.3333, 0.5, 0.1681], ["Ga", 0.5, 0.8333, 0.1681], ["Ga", 0.5, 0.3333, 0.1681], ["Ga", 0.6667, 0.6667, 0.1681], ["Ga", 0.8333, 1.0, 0.1681], ["Ga", 0.6667, 0.1667, 0.1681], ["Ga", 0.8333, 0.5, 0.1681], ["Ga", 0.0, 0.8333, 0.1681], ["Ga", 1.0, 0.3333, 0.1681], ["N", 0.0, 0.5, 0.1819], ["N", 0.1667, 0.8333, 0.1819], ["N", 0.0, 0.0, 0.1819], ["N", 0.1667, 0.3333, 0.1819], ["N", 0.3333, 0.6667, 0.1819], ["N", 0.3333, 0.1667, 0.1819], ["N", 0.5, 0.5, 0.1819], ["N", 0.6667, 0.8333, 0.1819], ["N", 0.5, 0.0, 0.1819], ["N", 0.6667, 0.3333, 0.1819], ["N", 0.8333, 0.6667, 0.1819], ["N", 0.8333, 0.1667, 0.1819], ["Ga", 0.0, 0.5, 0.2242], ["Ga", 0.1667, 0.8333, 0.2242], ["Ga", 0.0, 0.0, 0.2242], ["Ga", 0.1667, 0.3333, 0.2242], ["Ga", 0.3333, 0.6667, 0.2242], ["Ga", 0.3333, 0.1667, 0.2242], ["Ga", 0.5, 0.5, 0.2242], ["Ga", 0.6667, 0.8333, 0.2242], ["Ga", 0.5, 0.0, 0.2242], ["Ga", 0.6667, 0.3333, 0.2242], ["Ga", 0.8333, 0.6667, 0.2242], ["Ga", 0.8333, 0.1667, 0.2242], ["N", 0.1667, 0.6667, 0.238], ["N", 0.3333, 1.0, 0.238], ["N", 0.1667, 0.1667, 0.238], ["N", 0.3333, 0.5, 0.238], ["N", 0.5, 0.8333, 0.238], ["N", 0.5, 0.3333, 0.238], ["N", 0.6667, 0.6667, 0.238], ["N", 0.8333, 1.0, 0.238], ["N", 0.6667, 0.1667, 0.238], ["N", 0.8333, 0.5, 0.238], ["N", 0.0, 0.8333, 0.238], ["N", 1.0, 0.3333, 0.238], ["H", 0.3333, 1.0, 0.26], ["H", 0.1667, 0.1667, 0.26], ["H", 0.3333, 0.5, 0.26], ["H", 0.5, 0.8333, 0.26], ["H", 0.6667, 0.6667, 0.26], ["H", 0.6667, 0.1667, 0.26], ["H", 0.8333, 0.5, 0.26], ["H", 0.0, 0.8333, 0.26], ["H", 1.0, 0.3333, 0.26], ["O", 0.2174, 0.9962, 0.8235], ["O", 0.2792, 0.0212, 0.9106], ["Ho", 0.9572, 0.2792, 0.9298], ["Zr", 0.336, 0.2917, 0.735], ["Ho", 0.042, 0.0106, 0.759], ["O", 0.2676, 0.7374, 0.7629], ["O", 0.1076, 0.8551, 0.7594], ["Zr", 0.9279, 0.715, 0.8658], ["Ho", 0.631, 0.0336, 0.6785], ["O", 0.1172, 0.1867, 0.8628], ["O", 0.5164, 0.9496, 0.7217], ["O", 0.8029, 0.1449, 0.9607], ["Ho", 0.7099, 0.266, 0.8649], ["Ho", 0.1742, 0.1325, 0.9292], ["O", 0.3414, 0.1393, 0.7083], ["Zr", 0.8566, 0.2135, 0.8015], ["O", 0.8327, 0.5437, 0.7613], ["Ho", 0.8103, 0.4987, 0.9359], ["O", 0.4841, 0.4972, 0.6482], ["Ho", 0.5549, 0.4962, 0.9049], ["O", 0.6876, 0.8485, 0.9009], ["O", 0.453, 0.551, 0.77], ["O", 0.318, 0.6253, 0.9024], ["O", 0.0084, 0.9771, 0.6465], ["O", 0.8118, 0.6721, 0.9058], ["Ho", 0.8849, 0.0461, 0.8712], ["O", 0.2223, 0.4132, 0.734], ["O", 0.0429, 0.3415, 0.6844], ["O", 0.4618, 0.9182, 0.8979], ["O", 0.6618, 0.2465, 0.6964], ["O", 0.2609, 0.505, 0.838], ["Ho", 0.4643, 0.5463, 0.8168], ["N", 0.8082, 0.1779, 0.6481], ["O", 0.5085, 0.5302, 0.9557], ["O", 0.5322, 0.3399, 0.7535], ["N", 0.3209, 0.8061, 0.835], ["Ho", 0.4831, 0.1705, 0.9331], ["O", 0.1375, 0.3065, 0.9589], ["O", 0.3789, 0.6543, 0.6901], ["Ho", 0.7314, 0.3284, 0.7448], ["O", 0.8271, 0.083, 0.7061], ["O", 0.4609, 0.9492, 0.6476], ["O", 0.1615, 0.8325, 0.6427], ["O", 0.4846, 0.9969, 0.9571], ["O", 0.6939, 0.6166, 0.8047], ["O", 0.2649, 0.1587, 0.7702], ["Ho", 0.4633, 0.2131, 0.7971], ["O", 0.7, 0.9908, 0.7877], ["Ho", 0.8528, 0.3713, 0.6721], ["Ho", 0.6499, 0.9886, 0.9296], ["O", 0.183, 0.8249, 0.7014], ["O", 0.3032, 0.6852, 0.9601], ["Ho", 0.2775, 0.7893, 0.9216], ["O", 0.9459, 0.0575, 0.9165], ["O", 0.4486, 0.4331, 0.7024], ["O", 0.6967, 0.3905, 0.6454], ["O", 0.6275, 0.3486, 0.9037], ["O", 0.8356, 0.675, 0.9607], ["O", 0.3324, 0.1721, 0.9616], ["O", 0.5958, 0.7387, 0.7271], ["Ho", 0.1147, 0.572, 0.8499], ["O", 0.966, 0.4044, 0.8204], ["O", 0.8215, 0.8457, 0.762], ["Ho", 0.267, 0.4492, 0.6693], ["O", 0.671, 0.8422, 0.6528], ["N", 0.9894, 0.1014, 0.7993], ["Ho", 0.3706, 0.6403, 0.7392], ["Ho", 0.6079, 0.6662, 0.684], ["Ho", 0.3118, 0.5026, 0.9416], ["Ho", 0.6679, 0.6121, 0.754], ["Ho", 0.186, 0.9968, 0.6704], ["O", 0.0957, 0.1496, 0.721], ["O", 0.0295, 0.6905, 0.8235], ["Ho", 0.8277, 0.5071, 0.8079], ["O", 0.1522, 0.2689, 0.6427], ["N", 0.3264, 0.3493, 0.9105], ["Ho", 0.785, 0.857, 0.8093], ["O", 0.6519, 0.3365, 0.9611], ["O", 0.5064, 0.1257, 0.8464], ["Zr", 0.2149, 0.8203, 0.7988], ["O", 0.6957, 0.8482, 0.9593], ["O", 0.764, 0.1114, 0.8421], ["N", 0.9117, 0.8788, 0.8515], ["N", 0.1865, 0.5664, 0.6391], ["Ho", 0.3314, 0.9538, 0.7371], ["O", 0.4847, 0.5496, 0.8678], ["O", 0.7811, 0.6421, 0.7081], ["Ho", 0.2839, 0.7614, 0.6672], ["Ho", 0.5117, 0.3092, 0.6744], ["Zr", 0.1594, 0.142, 0.8228], ["Ho", 0.9573, 0.1244, 0.6665], ["Ho", 0.3093, 0.9654, 0.8641], ["O", 0.4067, 0.9994, 0.7843], ["Ho", 0.5447, 0.9743, 0.8174], ["O", 0.011, 0.9621, 0.9602], ["O", 0.9365, 0.4534, 0.7176], ["O", 0.1129, 0.7415, 0.8848], ["Zr", 0.0179, 0.292, 0.7255], ["Zr", 0.2467, 0.3952, 0.8745], ["O", 0.8665, 0.2314, 0.7561], ["Ho", 0.491, 0.7549, 0.8723], ["O", 0.3543, 0.1605, 0.6457], ["O", 0.5774, 0.7876, 0.8291], ["N", 0.6962, 0.271, 0.7966], ["O", 0.3603, 0.3131, 0.8225], ["Ho", 0.704, 0.9538, 0.7424], ["O", 0.7647, 0.1792, 0.9029], ["O", 0.0714, 0.3951, 0.889], ["Ho", 0.9764, 0.6685, 0.7272], ["O", 0.9735, 0.4705, 0.9557], ["O", 0.8176, 0.5016, 0.8574], ["Zr", 0.8361, 0.8397, 0.9337]]}, "definitions": "The barrier for holes is the channel's valence edge less the insulator's, and that for electrons is the insulator's conduction edge less the channel's. By our own rule, the glass's valence edge passes over one filled level for every 20 anions, which in oxides usually puts it 0.2 to 0.7 eV under the highest, and with nitrogen can put it further. Its conduction edge passes over up to as many empty levels that are spread over fewer than ten atoms.", "notes_on_the_results": {"known_limit": "Against 12 measured cases on GaN and SiC, ten of this method's conduction edges were within about 0.8 eV, as often high as low. MgO's was about 3 eV too low, and that of an oxide of Al and Ti 1.5 eV too high. So a change in the barrier for electrons between insulators was no better than predicting none. Where our DFT code holds a lanthanide's 4f shell in the core, it uses pslibrary's PAW files with an added f projector. That projector was set by agreement with VASP, so a repeat in VASP isn't wholly independent. "}, "run_times": ["r²SCAN and HSE06 on the channel's crystal in our DFT code (4 atoms): 11 s on 16 vCPUs (Intel Xeon).", "melt, quench and vibrations of the glass with PET-MAD, 6 runs (101 atoms): 1,975 to 2,127 s each on 4 vCPUs (AMD EPYC).", "r²SCAN relaxation of the glass in our DFT code, 6 runs (101 atoms): 141 to 811 s each on 16 vCPUs (AMD EPYC, Intel Xeon).", "levels of the glass in our DFT code, once with HSE06 and twice with dielectric-dependent PBE0, 6 runs (101 atoms): 231 to 613 s each on 16 vCPUs (AMD EPYC, Intel Xeon).", "melt and quench of the insulator on the channel with PET-MAD, 10 runs (280 atoms): 1,167 to 1,548 s each on 16 vCPUs (AMD EPYC, Intel Xeon).", "r²SCAN relaxation of the stack in our DFT code, 10 runs (370 atoms): 350 to 778 s each on 16 vCPUs (AMD EPYC, Intel Xeon)."]}